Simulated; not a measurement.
{"formula": "TlAgCu2F8", "space_group": "I422", "property": "magnetic ground state among collinear orders", "method": {"name": "r²SCAN", "program": "dft", "known_error": "On insulators without a U in our tests, it told rightly whether a magnet has a net moment or is an antiferromagnet in 124 of 135, missed measured ordered moments by 0.4 μB on average, and gave an order to 9 of 22 that really have none. Its competing phases and elements may have used any of our builds. Put on one zero, their energies agreed within 0.13 meV per atom in nine of ten, but about one magnetic run in fifty ended in another state."}, "notes": ["The moments are spins alone, and a site's is that within a sphere whose radius is about 0.4 of its atom's shortest bond.", "The values with spin–orbit coupling rest on a further run, with no atom moved and the spins started along c. All the others leave it out.", "With spin–orbit coupling a gap in r²SCAN is usually too narrow, so it needn't be nearer the real one than the gap without."], "caution": "Some of these results are doubtful; see the notes after them.", "values": {"magnetic_order": "antiferromagnetic", "kind_of_order_is_decided_in_this_method": true, "net_moment_μB_per_formula_unit": 0.0, "site_moments_μB": {"Cu": [0.74, -0.74], "F": [0.05, -0.05]}, "with_spin_orbit": {"sizes_of_spin_moments_μB": {"Cu": 0.74}}, "without_it_on_the_same_k_points": {"sizes_of_spin_moments_μB": {"Cu": 0.74}}, "list_of_orders": [{"order": "the ground state's order (spins opposed in none of the Cu–Cu pairs at 3.87 Å and all at 5.12 Å)", "energy_meV_per_magnetic_atom": -0.9}, {"order": "spins opposed in all of the Cu–Cu pairs at 3.87 Å and none at 5.12 Å", "energy_meV_per_magnetic_atom": -0.2}, {"order": "spins opposed in half of the Cu–Cu pairs at 3.87 Å and none at 5.12 Å", "energy_meV_per_magnetic_atom": -0.1}, {"order": "spins opposed in half of the Cu–Cu pairs at 3.87 Å and half at 5.12 Å", "energy_meV_per_magnetic_atom": 0.0}, {"order": "parallel spins", "energy_meV_per_magnetic_atom": 0}]}, "structure": {"cell": {"a": 5.47, "c": 10.235}, "sites": [["Tl", "2a", 0, 0, 0], ["Ag", "2b", 0, 0, 0.5], ["Cu", "4d", 0, 0.5, 0.25], ["F", "16k", 0.161, 0.3071, 0.1229]], "relaxed_in": "r²SCAN", "starting_structure": "a calculated one, made by putting other elements into a structure from the Materials Project or the Crystallography Open Database and relaxing it with the learned potential PET-OMat"}, "ground_state": {"method": "r²SCAN", "program": "dft", "energy_above_hull_meV_per_atom": 1}, "notes_on_the_results": {"notes": ["By their coarse meshes of k-points, the list's energies can be several meV off.", "Spins are parallel out to 3.87 Å, and opposed in all of the Cu–Cu pairs at 5.12 Å and in none at 5.47 Å. The spins form alternating (001) layers, 5.1 Å apart.", "This is the lowest state found from nine collinear starts. The list's distances and energies, per Cu, are from rougher runs with fewer k-points, on the structure relaxed from parallel spins. With the two compared states relaxed and with the full k-points, this state lies 0.9 meV per Cu below parallel spins. The list leaves out further states, from +0.6 up.", "Without a U, the gap in r²SCAN of a compound with moments on an open d shell can be several times too narrow."]}}